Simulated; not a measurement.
{"formula": "PtV5Te12", "space_group": "Cm", "property": "relaxed structure and formation energy", "method": {"name": "r²SCAN+rVV10", "program": "dft", "known_error": "On layered crystals in our tests, it missed measured formation enthalpies by 0.08 eV per atom and volumes by 1.9% on average. Its competing phases and elements may have used any of our builds. Put on one zero, their energies agreed within 0.13 meV per atom in nine of ten, but about one magnetic run in fifty ended in another state."}, "notes": ["A learned potential took the relaxation's first steps, and DFT finished it. No distortion of lower symmetry was looked for, except any that an order of spins or orbitals brings, so the crystal may be unstable against one.", "The values with spin–orbit coupling rest on a further run, with no atom moved and the spins started along c. All the others leave it out.", "The hull is built from a list of measured and predicted phases of these elements, in the same method. Most of those were relaxed by a learned potential and then loosely by DFT, which in a few left the potential's cell as it was.", "In our tests the cohesive energies of 22 transition metals missed by 0.4 eV per atom on average, and a compound carries its elements' errors in proportion.", "The states at the Fermi level are averaged over about 0.1 eV.", "A label such as V1 counts that element's sites, in the structure's order.", "The formation energy is relative to fcc Pt, bcc V and trigonal Te.", "Our list of phases has no other structure of this formula, so none was compared.", "r²SCAN+rVV10 can give a metal moments that are too large, or that the real one lacks, and can choose the wrong order."], "caution": "Some of these results are doubtful; see the notes after them.", "values": {"formation_energy_eV_per_atom": -0.42, "energy_above_hull_meV_per_atom": 107, "cohesive_energy_eV_per_atom": 3.8, "band_gap_eV": 0.0, "states_at_fermi_level_per_eV_per_atom": 0.45, "unenhanced_sommerfeld_coefficient_mJ_per_K2_per_mol_of_atoms": 1.06, "density_g_per_cm3": 6.95, "volume_Å3_per_atom": 26.28, "magnetic_order": "ferromagnetic", "kind_of_order_is_decided_in_this_method": false, "net_moment_μB_per_formula_unit": 7.55, "formation_energy_with_spin_orbit_eV_per_atom": -0.416, "band_gap_with_spin_orbit_eV": 0.0, "states_at_fermi_level_with_spin_orbit_per_eV_per_atom": 0.44, "dimensions_of_bonding": 2, "is_polar": true, "nearest_neighbours_Å": {"V–Te": 2.64, "Pt–Te": 2.69}, "neighbours": {"Pt": "6 Te (1 at 2.69, 4 at 2.70 and 1 at 2.74 Å) [PtTe₆ octahedron, angles 84 to 102°]", "V1 and V3": "6 Te at 2.64 to 2.78 Å [VTe₆ octahedron, angles 80 to 101°]", "V2": "6 Te at 2.64 to 2.82 Å and 1 V at 3.17 Å [VTe₆ octahedron, angles 81 to 106°]", "Te1 and Te8": "3 V at 2.64 to 2.76 Å", "Te2, Te3, Te6 and Te7": "2 V at 2.64 to 2.82 Å and 1 Pt at 2.69 to 2.74 Å", "Te4 and Te5": "3 V at 2.67 to 2.78 Å"}, "shortest_distances_of_other_pairs_Å": {"Pt–V": 3.29}, "lowest_mixture_of_other_formulas": [{"formula": "VTe2", "space_group": "Pa-3", "share_of_atoms": 0.833, "formation_energy_eV_per_atom": -0.547, "structure_is_by_analogy": true}, {"formula": "PtTe2", "space_group": "P-3m1", "share_of_atoms": 0.167, "formation_energy_eV_per_atom": -0.427, "structure_is_from": "the Materials Project"}], "energy_above_that_mixture_meV_per_atom": 107}, "structure": {"cell": {"a": 6.502, "b": 11.151, "c": 13.225, "beta": 99.38}, "sites": [["Pt", "2a", 0, 0, 0], ["V", "2a", 0.4471, 0, 0.5011], ["V", "4b", 0.443, 0.1422, 0.9984], ["V", "4b", 0.4989, 0.3321, 0.4964], ["Te", "2a", 0.1015, 0, 0.3647], ["Te", "2a", 0.2454, 0, 0.8547], ["Te", "2a", 0.7018, 0, 0.1239], ["Te", "2a", 0.8408, 0, 0.6133], ["Te", "4b", 0.1123, 0.339, 0.3751], ["Te", "4b", 0.1672, 0.1801, 0.1228], ["Te", "4b", 0.2642, 0.3332, 0.8864], ["Te", "4b", 0.3612, 0.1715, 0.6291]], "relaxed_in": "r²SCAN+rVV10", "before_relaxation": {"source": "a calculated one from the Alexandria database", "space_group": "C2/m", "cell": {"a": 6.42, "b": 11.047, "c": 14.295, "beta": 98.62}, "sites": [["Pt", "2a", 0, 0, 0], ["V", "2d", 0, 0.5, 0.5], ["V", "4g", 0, 0.342, 0], ["V", "4h", 0, 0.1618, 0.5], ["Te", "4i", 0.1287, 0, 0.3783], ["Te", "4i", 0.2852, 0, 0.8773], ["Te", "8j", 0.1264, 0.3322, 0.3808], ["Te", "8j", 0.2038, 0.1688, 0.1176]]}}, "notes_on_the_results": {"notes": ["The crystal's relaxation began in space group C2/m with 18 atoms in the primitive cell, and didn't keep that symmetry.", "Through its 6 Te, Pt shares edges with 6 V. Through their 6 Te, V1 and V3 each share edges with 6 V. Through its 6 Te, V2 shares edges with 3 Pt and 3 V.", "The strongest bonds, judged by their lengths, form layers, and the shortest contact between those is Te–Te at 3.72 Å.", "The magnetic order is undecided, since the lowest states are too close to rank with confidence."]}, "run_times": {"relaxation_and_ground_state": ["The learned potential PET-OMat, first guess at the structure, which DFT may not use (18 atoms): 4 s on 4 vCPUs (AMD EPYC).", "r²SCAN+rVV10 single point, 43 runs: from 8 s (18 atoms, 108 k-points, light settings) to 4.7 min (36 atoms, 54 k-points, spin-polarised, light settings) on 16 vCPUs, summing to 56 min.", "r²SCAN+rVV10 relaxation, 14 runs (spin-polarised): from 31 s (18 atoms, 108 k-points, 2 steps) to 11 min (36 atoms, 128 k-points, 7 steps) on 16 vCPUs (Intel Xeon), summing to 56 min.", "r²SCAN+rVV10 single point with band energies (18 atoms, 216 k-points, bands at 145 k-points, spin-polarised): 3.5 min on 16 vCPUs (Intel Xeon).", "r²SCAN+rVV10 single point with density of states (18 atoms, 45 k-points, 360-point k-mesh for the density of states, spin-polarised): 76 s on 16 vCPUs (Intel Xeon).", "r²SCAN+rVV10+SOC single point with density of states (18 atoms, 45 k-points, 360-point k-mesh for the density of states): 4.7 min on 16 vCPUs (Intel Xeon).", "Together these used 33 vCPU-hours."]}}